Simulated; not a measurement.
{"material": "amorphous SiO₂/largely crystalline HfO₂ with an oxide layer of 50% Hg and 50% Lu", "family": "dipole layers between amorphous silica and largely crystalline hafnia", "design": {"dopant": "Lu", "codopant": "Hg", "share": 50}, "added_cations_1e14_per_cm2": {"Hg": 3.63, "Lu": 3.63}, "method": "Learned potentials made this structure. NEP89 quenched the two films, and PET-MAD relaxed them, and then, with every mass set to 25 u, melted the middle of the stack at 5000 K, held it at 3200 K for 4.5 ps, cooled it to 1400 K in 9 ps and then to 100 K, and relaxed it. r²SCAN at 500 eV (PAW, Γ point, dipole correction) then relaxed it for up to 12 steps, towards 0.12 eV/Å. Atoms tagged 0 stayed where the potentials put them, and those tagged 2 moved as one body. The undoped stacks' and crystalline oxides' values were calculated beforehand in the DFT code, with the same PAW files. A threshold shift is the vacuum step of a blank, which is the same stack with a layer of HfO₂, less this stack's.", "check_against_measurements": "This method missed its check: for six elements, differences between mean shifts were 0.32 V off, where 0.25 was allowed and predicting no change gives 0.44. That supports a large change's direction, and not its size. The other quantities are unchecked. No measured shift was compared for Hg. No measured shift was compared for Lu.", "limits": "There is no silicon channel, gate metal or fixed charge, and the layer was put at the interface by hand. The potentials have no explicit long-range electrostatics. PET-MAD's energies favour large dipoles more than r²SCAN's do, so it probably exaggerates differences between layers. The slab's free faces can set its gap. The melt's height is fixed by an assumed volume for each oxide, which the added thickness mostly repeats.", "note": "This is one small glass. Its step scatters from glass to glass by 0.6 to 1.2 V, depending on the layer, so only the mean of many is a prediction. A state's shares are as the DFT code divides it among the atoms, and another division would give other shares.", "zero_of_the_shifts": "The blank only adds HfO₂ to HfO₂, which should shift nothing, yet its vacuum step lies 0.26 ± 0.05 V from that of the stack with no layer, for an unknown cause. So the zero of these shifts is unsure by about that much, and those from the blank were mostly more negative than the measured ones.", "r2SCAN": {"vacuum_step_hafnia_less_silica_eV": -0.51, "slab_gap_eV": 2.955, "highest_filled_state_shares": {"Si": 0.01, "O": 0.82, "Hf": 0.0, "Lu": 0.12, "Hg": 0.05}, "lowest_empty_state_shares": {"Si": 0.06, "O": 0.54, "Hf": 0.03, "Lu": 0.01, "Hg": 0.37}, "threshold_shift_V": -0.73, "largest_force_left_eV_per_angstrom": 0.237, "dopants": {"Hg": {"effective_coordination_number": 2.6, "oxygen_bond_angstrom": 2.068, "share_of_its_oxygens_on_Si": 0.64, "share_of_its_oxygens_on_Hf": 0.36}, "Lu": {"effective_coordination_number": 4.68, "oxygen_bond_angstrom": 2.168, "share_of_its_oxygens_on_Si": 0.37, "share_of_its_oxygens_on_Hf": 0.79}}, "Si_O_Si_bridges": 39, "oxygens_on_one_Si": 18, "O_O_bonds": 0}, "structure_from_the_learned_potentials": {"cell_angstrom": [10.5, 10.5, 29.0], "elements": "Si Si O O O O Si Si O Si Si Si O O Si O O O O O Si Si Si O Si Si O O Si Si O Si O O O O O Si Si O O O O O O O O O O O Si O Si O O O Si O O O Si O O O O O O O O Si Si O O O O O Hf Hf Hf O O O Hf O O O O O Hf O Hf O Hf O O O O Hf O O Hf O Hf Hf Hf O O Hf Hf O Hf O O O O O Hf O O O O O Hf Hf Hf O Hf O Hf O O O O O O Hf O O O O O Hf O Hf O Lu Lu O O O Hg O Lu O Lu Hg O O O Hg Hg O", "tags": "111011101000100000101010100111110001000011100110010010100101111001100101112111111212122221212121122212221112112222121112212121122211112222221121111111111111111111", "positions_angstrom": [[1.348, 3.558, 12.074], [8.241, 0.974, 9.351], [2.07, 5.767, 9.69], [2.651, 1.291, 7.299], [4.72, 5.223, 9.944], [9.277, 6.993, 11.443], [8.042, 7.982, 14.715], [8.625, 1.405, 6.189], [6.823, 6.214, 11.644], [2.862, 2.906, 7.229], [1.826, 6.92, 8.582], [10.411, 3.842, 6.14], [3.558, 8.553, 11.051], [6.499, 3.457, 7.463], [7.624, 4.631, 7.507], [4.256, 3.054, 6.308], [7.015, 5.874, 6.683], [8.949, 10.359, 5.767], [7.611, 8.316, 13.108], [7.37, 8.236, 5.641], [0.387, 0.611, 11.185], [3.783, 0.12, 7.336], [3.21, 4.622, 9.9], [3.461, 9.398, 6.305], [7.786, 7.509, 11.714], [7.291, 8.768, 8.847], [8.755, 1.414, 7.832], [3.244, 7.73, 17.926], [7.447, 5.953, 18.963], [6.855, 2.513, 11.801], [7.391, 2.974, 15.895], [3.726, 7.671, 12.457], [2.096, 7.242, 5.436], [6.136, 8.044, 7.957], [7.091, 1.838, 5.703], [8.899, 9.444, 18.97], [9.135, 4.276, 7.052], [0.604, 6.722, 5.923], [6.324, 7.329, 6.494], [3.176, 3.6, 8.688], [7.353, 9.003, 15.805], [0.705, 2.158, 11.569], [7.638, 2.141, 10.394], [7.843, 4.937, 9.07], [9.776, 2.42, 5.557], [7.364, 8.289, 10.366], [1.591, 8.339, 9.315], [1.421, 3.504, 6.722], [3.222, 7.095, 7.759], [7.81, 2.689, 13.105], [3.409, 7.758, 6.281], [8.639, 8.682, 7.888], [5.485, 5.421, 11.373], [4.869, 7.239, 5.772], [4.756, 8.382, 13.458], [10.0, 7.893, 5.658], [8.78, 8.806, 6.24], [1.779, 0.057, 10.525], [7.026, 10.352, 9.095], [5.884, 3.883, 11.779], [8.421, 2.526, 14.662], [4.272, 6.14, 12.2], [2.821, 3.781, 11.265], [5.224, 0.85, 7.112], [3.758, 9.966, 8.797], [0.318, 4.719, 11.701], [2.272, 7.576, 13.169], [0.204, 5.249, 5.303], [0.657, 6.54, 7.541], [2.71, 9.38, 9.922], [5.748, 2.313, 6.591], [9.609, 0.497, 10.148], [2.769, 4.195, 18.64], [6.186, 2.526, 19.93], [7.877, 2.431, 23.692], [9.671, 3.535, 14.806], [10.024, 0.696, 19.571], [4.591, 4.113, 19.586], [4.822, 7.855, 19.434], [8.782, 0.956, 14.839], [9.626, 8.424, 14.735], [2.627, 5.935, 23.686], [10.066, 7.835, 19.614], [10.318, 2.433, 23.635], [5.034, 4.441, 14.553], [7.879, 5.929, 23.687], [2.62, 9.434, 23.689], [10.272, 7.686, 21.678], [9.023, 7.682, 23.265], [3.719, 2.188, 19.678], [6.436, 9.43, 22.164], [3.811, 6.083, 19.657], [9.024, 0.68, 23.267], [0.871, 5.97, 19.907], [7.549, 4.177, 21.875], [4.091, 1.294, 14.178], [5.568, 4.059, 17.801], [3.77, 0.682, 23.265], [5.022, 0.68, 21.68], [7.552, 0.678, 21.879], [2.139, 2.297, 18.34], [5.023, 7.68, 21.678], [3.77, 7.683, 23.262], [3.773, 4.182, 23.266], [4.92, 0.493, 19.39], [0.822, 2.363, 20.037], [6.261, 5.701, 20.035], [1.187, 5.935, 22.159], [7.099, 9.318, 17.714], [6.836, 7.212, 18.138], [6.437, 5.929, 22.164], [7.55, 7.682, 21.877], [5.022, 4.181, 21.682], [10.274, 0.682, 21.679], [0.861, 9.449, 20.07], [10.319, 5.934, 23.632], [2.161, 6.067, 18.318], [6.53, 0.799, 17.941], [6.238, 9.416, 20.072], [2.3, 7.686, 21.87], [2.302, 0.685, 21.873], [8.816, 2.204, 19.098], [6.436, 2.428, 22.165], [10.397, 10.343, 14.525], [1.184, 9.435, 22.159], [3.339, 0.517, 17.822], [7.115, 2.708, 18.074], [10.314, 9.435, 23.634], [1.187, 2.434, 22.161], [2.625, 2.434, 23.69], [3.548, 9.432, 19.892], [2.677, 2.698, 16.428], [8.808, 6.296, 19.751], [1.568, 9.487, 15.617], [5.061, 9.43, 23.632], [9.024, 4.179, 23.262], [5.067, 2.43, 23.638], [5.069, 5.934, 23.638], [7.872, 9.431, 23.697], [2.301, 4.184, 21.875], [0.961, 1.47, 15.006], [1.008, 3.54, 15.606], [10.273, 4.18, 21.676], [2.145, 9.411, 18.392], [0.441, 3.486, 17.601], [2.874, 0.737, 15.646], [9.972, 4.12, 19.415], [5.184, 9.213, 17.899], [0.093, 10.297, 12.55], [8.036, 4.651, 18.171], [9.379, 4.737, 10.293], [5.627, 1.519, 12.049], [4.154, 3.145, 13.323], [1.662, 5.508, 16.31], [6.427, 4.95, 15.838], [5.337, 10.21, 12.896], [1.92, 3.643, 13.589], [0.741, 7.798, 18.052], [0.813, 0.57, 18.076], [1.599, 7.406, 15.514], [0.506, 7.279, 12.324], [7.652, 6.476, 15.079]]}, "structure_after_r2SCAN": {"cell_angstrom": [10.5, 10.5, 29.0], "elements": "Si Si O O O O Si Si O Si Si Si O O Si O O O O O Si Si Si O Si Si O O Si Si O Si O O O O O Si Si O O O O O O O O O O O Si O Si O O O Si O O O Si O O O O O O O O Si Si O O O O O Hf Hf Hf O O O Hf O O O O O Hf O Hf O Hf O O O O Hf O O Hf O Hf Hf Hf O O Hf Hf O Hf O O O O O Hf O O O O O Hf Hf Hf O Hf O Hf O O O O O O Hf O O O O O Hf O Hf O Lu Lu O O O Hg O Lu O Lu Hg O O O Hg Hg O", "tags": "111011101000100000101010100111110001000011100110010010100101111001100101112111111212122221212121122212221112112222121112212121122211112222221121111111111111111111", "positions_angstrom": [[1.306, 3.426, 11.998], [8.246, 0.951, 9.32], [2.077, 5.769, 9.691], [2.651, 1.291, 7.299], [4.72, 5.181, 9.96], [9.343, 7.055, 11.049], [8.121, 7.53, 14.49], [8.625, 1.405, 6.189], [7.03, 5.95, 11.447], [2.862, 2.906, 7.229], [1.826, 6.92, 8.582], [10.411, 3.842, 6.14], [3.581, 8.508, 11.016], [6.499, 3.457, 7.463], [7.624, 4.631, 7.507], [4.256, 3.054, 6.308], [7.015, 5.874, 6.683], [8.949, 10.359, 5.767], [7.611, 8.023, 12.967], [7.37, 8.236, 5.641], [0.353, 0.484, 11.141], [3.783, 0.12, 7.336], [3.207, 4.61, 9.901], [3.461, 9.398, 6.305], [7.84, 7.35, 11.526], [7.291, 8.768, 8.847], [8.755, 1.414, 7.832], [2.872, 7.128, 17.561], [7.145, 5.343, 18.606], [6.722, 2.352, 11.617], [7.213, 2.532, 15.622], [3.756, 7.647, 12.435], [2.096, 7.242, 5.436], [6.136, 8.044, 7.957], [7.091, 1.838, 5.703], [8.559, 8.837, 18.656], [9.135, 4.276, 7.052], [0.604, 6.722, 5.923], [6.324, 7.329, 6.494], [3.176, 3.6, 8.688], [7.44, 8.498, 15.607], [0.63, 2.039, 11.52], [7.638, 2.16, 10.267], [7.843, 4.937, 9.07], [9.776, 2.42, 5.557], [7.219, 8.232, 10.34], [1.589, 8.338, 9.305], [1.421, 3.504, 6.722], [3.222, 7.095, 7.759], [7.614, 2.222, 12.95], [3.409, 7.758, 6.281], [8.639, 8.682, 7.888], [5.573, 5.331, 11.344], [4.869, 7.239, 5.772], [4.528, 8.523, 13.548], [10.0, 7.893, 5.658], [8.78, 8.806, 6.24], [1.799, 0.026, 10.525], [7.026, 10.352, 9.095], [5.85, 3.769, 11.776], [8.279, 2.082, 14.458], [4.521, 6.224, 12.199], [2.776, 3.747, 11.227], [5.224, 0.85, 7.112], [3.758, 9.966, 8.797], [0.275, 4.612, 11.7], [2.27, 7.32, 13.004], [0.204, 5.249, 5.303], [0.657, 6.54, 7.541], [2.727, 9.359, 9.915], [5.748, 2.313, 6.591], [9.594, 0.418, 10.087], [2.468, 3.594, 18.324], [5.857, 1.888, 19.563], [7.529, 1.817, 23.303], [9.556, 3.052, 14.512], [9.69, 0.079, 19.193], [4.284, 3.534, 19.215], [4.37, 7.308, 19.075], [8.71, 0.53, 14.692], [9.716, 7.948, 14.433], [2.279, 5.322, 23.297], [9.758, 7.227, 19.222], [9.97, 1.82, 23.246], [4.921, 4.403, 14.506], [7.531, 5.316, 23.298], [2.272, 8.821, 23.3], [9.924, 7.073, 21.289], [8.675, 7.069, 22.876], [3.388, 1.6, 19.38], [6.088, 8.817, 21.776], [3.466, 5.493, 19.304], [8.676, 0.066, 22.878], [0.523, 5.368, 19.538], [7.202, 3.564, 21.486], [4.282, 1.194, 14.106], [5.289, 3.468, 17.478], [3.422, 0.068, 22.876], [4.674, 0.067, 21.291], [7.204, 0.065, 21.49], [1.837, 1.697, 18.045], [4.675, 7.066, 21.289], [3.422, 7.07, 22.873], [3.425, 3.569, 22.878], [4.572, -0.079, 19.038], [0.474, 1.747, 19.671], [5.926, 5.139, 19.642], [0.839, 5.322, 21.77], [6.794, 8.698, 17.44], [6.639, 6.45, 17.542], [6.089, 5.316, 21.775], [7.203, 7.068, 21.488], [4.674, 3.567, 21.293], [9.926, 0.068, 21.29], [0.538, 8.841, 19.638], [9.971, 5.321, 23.243], [1.833, 5.448, 17.981], [6.169, 0.172, 17.558], [5.896, 8.784, 19.656], [1.952, 7.072, 21.482], [1.954, 0.071, 21.484], [8.489, 1.573, 18.69], [6.088, 1.814, 21.776], [10.329, 9.963, 14.388], [0.836, 8.822, 21.771], [3.068, -0.041, 17.49], [6.773, 2.079, 17.702], [9.967, 8.822, 23.245], [0.839, 1.82, 21.773], [2.277, 1.821, 23.302], [3.179, 8.873, 19.469], [2.483, 2.152, 16.18], [8.466, 5.721, 19.424], [1.48, 9.032, 15.598], [4.713, 8.817, 23.243], [8.676, 3.565, 22.873], [4.719, 1.817, 23.25], [4.721, 5.321, 23.249], [7.524, 8.817, 23.308], [1.953, 3.57, 21.486], [1.024, 0.99, 14.564], [0.871, 3.068, 15.358], [9.925, 3.566, 21.288], [1.763, 8.837, 17.845], [0.188, 2.976, 17.287], [2.928, 0.279, 15.316], [9.624, 3.505, 19.064], [4.881, 8.496, 17.465], [0.005, 10.028, 12.394], [7.75, 4.014, 17.865], [9.37, 4.623, 10.269], [5.478, 1.361, 11.594], [4.111, 3.055, 13.299], [1.473, 4.967, 15.963], [6.454, 4.686, 15.733], [5.326, 10.166, 12.667], [1.891, 3.422, 13.5], [0.365, 7.16, 17.614], [0.449, 0.031, 17.668], [1.402, 6.891, 15.184], [0.534, 7.214, 12.043], [7.789, 5.995, 14.741]]}, "run_times": ["melt and quench of 2 cells with the learned potential PET-MAD, 64 runs (162 atoms): 2,402 to 5,779 s each on 4 vCPUs (AMD EPYC, Intel Xeon).", "r²SCAN relaxation, 122 runs (162 atoms): 155 to 1,559 s each on 16 vCPUs (AMD EPYC, Intel Xeon).", "HSE06 single point, 3 runs (162 atoms): 502 to 911 s each on 16 vCPUs (AMD EPYC, Intel Xeon)."]}